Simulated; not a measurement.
{"material": "amorphous Si₆₁Ti₂₅Al₈Zr₆ oxide", "nominal_atomic_percent": {"Al": 2.7, "O": 66.22, "Si": 20.61, "Ti": 8.45, "Zr": 2.03}, "how_its_cells_were_made": "The learned potential PET-MAD-S 1.6 cooled 6 melts of about 100 atoms (starting temperature 4000 to 4400 K) at 89 to 98 K/ps, with its pressure corrected to DFT's, to 45% of their starting temperature, and then to 300 K in a few ps. VASP, in r²SCAN+rVV10 without spin, then relaxed each glass's atoms and volume at 0 K. Springs kept the hot anions from pairing. So fast a quench leaves more disorder than a real glass has, and the composition may really crystallise or unmix.", "cells": 6, "density": {"method": "The volume that VASP's r²SCAN+rVV10 gave after the learned potential's quench.", "known_error": "It was 4% from the measured density (root mean square) in 45 oxide glasses and dense films.", "g_per_cm3": 2.82}, "thermal_conductivity": {"method": "Calculated by the harmonic theory of Allen and Feldman, in r²SCAN+rVV10 without spin, by our plane-wave PAW DFT code. That relaxed each cell's atoms again at its volume, to 0.003 eV/Å, and found its force constants by perturbation theory, at 500 eV and Γ. They were interpolated to 4×4×4 wavevectors, with the long-ranged forces of the Born charges. A mode's diffusivity sums its couplings to the others by the heat flux, and we gave that sum's delta function a Gaussian's standard deviation of 1.4 meV, which is four spacings of the lower half of the modes. The modes have Bose–Einstein statistics, and the structure is frozen at every temperature. Anharmonicity, the long free paths of sound waves, any electrons' heat and a film's interfaces are left out.", "known_error": "It usually reads low, and it failed its check on films. For about 55 bulk oxide glasses at room temperature, it gave a median 0.8 of the measured value, and 0.65 to 1.1 for eight in ten. About a quarter of those were measured as diffusivities, which we multiplied by our own heat capacities. For 19 oxide and nitride films the median was 0.8 too, but that range was 0.5 to 1.6, and it predicted the changes between one laboratory's films no better than assuming none. In–Zn and In–Ga–Zn oxides read 0.45 to 0.75, and no oxide of Hf or Zr could be checked. Other temperatures are nearly unchecked, and the cold values can be much lower still, as Si₃N₄'s was at 100 K.", "numerical_tests": "In tests on three to fourteen oxide cells each, other k-points, a higher cutoff or HSE06 moved the value at 300 K by under 2%. Twice the atoms moved Al₂O₃'s by 2%, and SiO₂'s by −1 ± 8%. VASP's force constants, with our own sum, agreed within 3% in two cells.", "at_300_k_w_per_m_k": 0.884, "its_standard_error_over_the_cells": 0.02, "by_cell_at_300_k_w_per_m_k": {"1": 0.926, "2": 0.907, "3": 0.884, "4": 0.9, "5": 0.887, "6": 0.798}, "thermal_diffusivity_at_300_k_mm2_per_s": 0.454, "by_temperature_w_per_m_k": {"100 K": 0.45, "150 K": 0.619, "200 K": 0.736, "250 K": 0.82, "300 K": 0.884, "400 K": 0.972, "500 K": 1.03, "600 K": 1.06}}, "minimum_thermal_conductivity": {"method": "Cahill and Pohl's formula, for comparison, with the speeds of sound from Voigt's averages of VASP's r²SCAN+rVV10 elastic constants. For those a learned potential proposed how the ions follow a strain.", "known_error": "For about 75 oxides and nitrides, the value at 300 K was a median 1.0 times the measured one, and 0.7 to 1.6 for eight in ten. Such cells' Young's moduli average about a fifth under the measured ones, so the speeds are probably a tenth low.", "longitudinal_and_transverse_speeds_km_per_s": [5.58, 3.27], "at_300_k_w_per_m_k": 1.0, "at_high_temperature_w_per_m_k": 1.2}, "thermodynamics": {"method": "Our harmonic sums over the same r²SCAN+rVV10 modes of our DFT code, at constant volume.", "known_error": "They weren't checked against measurements. They leave out anharmonicity, expansion, the glass transition and the configurational entropy.", "heat_capacity_j_per_g_k": {"100 K": 0.253, "150 K": 0.396, "200 K": 0.514, "250 K": 0.61, "300 K": 0.689, "400 K": 0.805, "500 K": 0.881, "600 K": 0.932}, "vibrational_entropy_at_300_k_j_per_k_and_mole_of_atoms": 15.4, "zero_point_energy_mev_per_atom": 94.2}, "vibrations": {"method": "Our sums over the same harmonic r²SCAN+rVV10 modes and Allen–Feldman diffusivities of our DFT code, with the cells pooled. A participation ratio is 1 where all atoms share a mode's energy equally.", "known_error": "They weren't checked against measurements. In four cells of various glasses, VASP's wavenumbers agreed within about 5 cm⁻¹ (root mean square). So small a cell describes the lowest band poorly, and overstates a localised mode's participation ratio.", "columns": ["per cent of the modes", "their mean diffusivity in mm²/s", "per cent of the conductivity at 300 K", "their mean participation ratio at Γ", "per cent of the infrared intensity at Γ, by the Born charges of every cell"], "by_wavenumber_per_cm": {"0 to 100": [6.2, 0.856, 18.2, 0.44, 0.1], "100 to 200": [13.2, 0.658, 28.7, 0.48, 0.8], "200 to 300": [13.9, 0.499, 21.5, 0.45, 2.9], "300 to 400": [13.7, 0.354, 13.4, 0.44, 7.1], "400 to 500": [10.9, 0.271, 7.1, 0.39, 9.7], "500 to 600": [7.3, 0.258, 3.8, 0.33, 7.2], "600 to 700": [6.3, 0.227, 2.3, 0.29, 8.1], "700 to 800": [6.3, 0.21, 1.7, 0.25, 9.4], "800 to 900": [5.2, 0.159, 0.9, 0.15, 12.9], "900 to 1000": [5.6, 0.194, 0.8, 0.16, 16.9], "1000 to 1100": [6.1, 0.259, 0.9, 0.17, 16.2], "1100 to 1200": [4.5, 0.263, 0.5, 0.12, 7.4], "1200 to 1300": [0.8, 0.165, 0.0, 0.04, 1.4]}}, "dielectric_response": {"method": "Perturbation theory in r²SCAN+rVV10 by our DFT code, on a shifted 2×2×2 mesh, with the ions' part from the harmonic modes at Γ. One soft mode can dominate that part in a cell, so these are medians over every cell.", "known_error": "These weren't themselves checked against measurements. In 356 oxide cells both constants were a median 2% above those of a method in VASP, whose static constant erred by about 25% against measured oxides. That one was 1.6 to 1.8 times too high for five of nine films with much La or Zr, and only 0.4 to 0.6 of the four highest measured constants, those of Nb₂O₅, SrTa₂O₆, LaLuO₃ and a bismuth borate.", "electronic_dielectric_constant": 2.89, "static_dielectric_constant": 7.05, "mean_born_charges_e": {"Al": 2.9, "O": -1.87, "Si": 3.5, "Ti": 4.08, "Zr": 4.61}}, "run_times": ["r²SCAN+rVV10 relaxation, perturbation theory with a field and Allen–Feldman sums in our DFT code, 6 runs (98 to 101 atoms): 424 to 501 s each on 16 vCPUs (AMD EPYC)."]}